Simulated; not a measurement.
{"formula": "C16H18BrNO4", "space_group": "P2_1", "property": "refractive index and optical absorption", "method": {"name": "r²SCAN+rVV10 by independent particles, moved to HSE06's gap, without excitons, local fields, phonons or spin–orbit coupling", "program": "dft", "known_error": "In our tests on three crystals of molecules or rare-gas atoms the refractive index was 6 to 9% too high, partly because their relaxed cells are denser than the measured ones."}, "notes": ["Local fields, which are strong in a molecule or a molecular ion, would lower the index most along its bonds, and can halve the birefringence, though they hardly changed a carbonate's.", "The onsets rest on HSE06's gap, which is too narrow in such crystals, and leave out excitons, which lower a real edge and so take back much of that error, or reverse it. In our two tests, that gap lay 0.3 and 0.4 eV above the measured edge of absorption.", "Coordinates of k are in the reciprocal axes of the conventional cell.", "The remaining notes are on the crystal's structure and ground state.", "In a crystal of molecules, the gap in r²SCAN+rVV10 was typically 35 to 45% narrower than by G₀W₀ in our tests."], "structure": {"cell": {"a": 7.819, "b": 5.991, "c": 16.76, "beta": 99.35}, "sites": [["C", "2a", 0.0191, 0, 0.1945], ["C", "2a", 0.025, 0.9605, 0.3433], ["C", "2a", 0.0421, 0.1332, 0.3999], ["C", "2a", 0.0812, 0.5503, 0.8915], ["C", "2a", 0.0926, 0.4823, 0.7377], ["C", "2a", 0.1008, 0.3526, 0.9492], ["C", "2a", 0.1214, 0.7656, 0.3623], ["C", "2a", 0.1396, 0.1961, 0.2121], ["C", "2a", 0.1499, 0.1125, 0.4744], ["C", "2a", 0.1982, 0.1529, 0.9206], ["C", "2a", 0.2226, 0.284, 0.7476], ["C", "2a", 0.2295, 0.7417, 0.4361], ["C", "2a", 0.2418, 0.9157, 0.4912], ["C", "2a", 0.359, 0.2246, 0.8914], ["C", "2a", 0.3698, 0.2954, 0.8166], ["C", "2a", 0.4123, 0.3424, 0.2018], ["H", "2a", 0.0279, 0.7956, 0.0425], ["H", "2a", 0.0124, 0.6803, 0.9192], ["H", "2a", 0.0296, 0.787, 0.6141], ["H", "2a", 0.0965, 0.8481, 0.1932], ["H", "2a", 0.1136, 0.6296, 0.3193], ["H", "2a", 0.1155, 0.0708, 0.8703], ["H", "2a", 0.1602, 0.2472, 0.5181], ["H", "2a", 0.1491, 0.1302, 0.7516], ["H", "2a", 0.1684, 0.4101, 1.0079], ["H", "2a", 0.1652, 0.6387, 0.7375], ["H", "2a", 0.2072, 0.6236, 0.8867], ["H", "2a", 0.2276, 0.031, 0.9691], ["H", "2a", 0.2772, 0.2755, 0.6917], ["H", "2a", 0.3032, 0.59, 0.4502], ["H", "2a", 0.3619, 0.4506, 0.1513], ["H", "2a", 0.4179, 0.4357, 0.258], ["H", "2a", 0.4931, 0.3616, 0.8056], ["H", "2a", 0.4611, 0.7779, 0.8051], ["O", "2a", 0.0924, 0.3822, 0.2274], ["O", "2a", 0.3017, 0.1501, 0.2018], ["O", "2a", 0.3434, 0.7652, 0.0687], ["O", "2a", 0.4939, 0.2422, 0.024], ["N", "2a", 0.486, 0.7461, 0.0475], ["Br", "2a", 0.3885, 0.8771, 0.5928]], "relaxed_in": "r²SCAN+rVV10", "starting_structure": "a measured one from the Crystallography Open Database"}, "values": {"refractive_index_at_long_wavelengths": 1.71, "electronic_permittivity": 2.93, "refractive_index_at_589_nm": 1.75, "refractive_index_at_589_nm_by_polarisation": {"at 20° from a": 1.67, "along b": 1.67, "at 29° from c": 1.9}, "birefringence_at_long_wavelengths": 0.185, "birefringence_at_589_nm": 0.227, "abbe_number": 22, "onset_of_direct_absorption_at_1_per_μm_eV": 3.37, "onset_above_band_gap_eV": 0.03, "onset_of_direct_absorption_at_10_per_μm_eV": 4.0, "direct_absorption_at_589_nm_per_μm": 0, "efficiency_of_an_ideal_solar_cell_0.5_μm_thick_by_direct_absorption_percent": 1.7}, "ground_state": {"method": "r²SCAN+rVV10", "program": "dft", "energy_above_hull_meV_per_atom": 297, "magnetic_order": "none"}, "notes_on_the_results": {"notes": ["Every transition is moved up by 0.85 eV, which makes the least direct gap 3.34 eV, as in HSE06. That is also its band gap.", "The transition across r²SCAN+rVV10's least direct gap, at the zone-boundary point k = (0.5, 0, 0), is forbidden or nearly so: its Kane energy 2|p|²/m is under 0.01 eV. The first transition at that point whose mean Kane energy is 1 eV or more lies 2.34 eV higher.", "Some polarisation reaches 1 per μm at 3.34 eV, and each has done so by 4.92 eV. But they don't all reach it at once until 5.35 eV.", "Up to 10 eV, the mean ε₂, smoothed by 0.1 eV, has 5 peaks, of which the lowest in energy and the most prominent are 1.1 at 4.1 eV, 3.2 at 5.6 eV, 2.9 at 6.2 eV and 1.4 at 8.8 eV.", "The remaining notes are on the crystal's structure and ground state.", "Its volume ends 7% smaller than in the measured structure from which it began. The calculation leaves out thermal and zero-point expansion."]}, "run_times": {"this_property": ["HSE06 single point with band energies (80 atoms, 12 k-points, bands at 6 k-points): 59 s on 32 vCPUs (Intel Xeon).", "r²SCAN+rVV10 single point with independent-particle optics (80 atoms, 24 k-points, 308 bands, k·p interpolation between the k-points): 2.5 min on 16 vCPUs (Intel Xeon).", "r²SCAN+rVV10 single point with independent-particle optics (80 atoms, 24 k-points, 1 k-point for the optics, 103 empty bands): 47 s on 16 vCPUs (AMD EPYC).", "Together these used 83 vCPU-minutes."]}}